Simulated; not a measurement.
{"pair": "Na–As", "atomic_numbers": [11, 33], "series": ["Short-range repulsion between Na and another atom", "Short-range repulsion between As and another atom"], "about": "The energy of two neutral atoms as they're pushed together, over that of the separate atoms in the same method. It sets how an ion scatters and slows in plasma etching, sputtering and implantation. Each value is that of the lowest electronic state found with the nuclei at rest. A real collision can be too fast to stay in that state, and can eject electrons, and in a solid the neighbours change the last few eV.", "method": "All-electron calculations in PySCF, spin-unrestricted, with scalar relativity (spin-free X2C), Gaussian nuclei, density fitting and no spin–orbit coupling. The basis is Dyall's uncontracted all-electron triple-zeta one, to which we added even-tempered diffuse functions, and d and f functions in its gaps. It has no counterpoise correction. Of the functionals, r²SCAN is the main one, and only ωB97M-V has a term for dispersion.", "search": "At each distance r²SCAN searched the spins and the numbers of filled σ, π, δ and φ orbitals, in the like double-zeta basis, with real orbitals and the symmetry C2v. It moved one electron at a time, tried the neighbouring distances' configurations and orbitals, and tried opposite spins on the two atoms. The other methods ranked up to twelve of its configurations within 2 eV of its lowest, in that basis. Its own lowest few and each of theirs were then run in the triple-zeta basis, where each method gives its lowest. They all start from r²SCAN's orbitals, so they can miss a state that it puts higher or lacks, as where Hartree–Fock would part the two spins further, or slide into another of the same symmetry. No solution's stability was tested, so one may be a saddle point, and too high. For each free atom, up to eight within 2 eV were run in every method. A d-block atom was also run from every high-spin filling of its s and d orbitals, and of their hybrids. Under about 100 eV, Hartree–Fock then made a like search of its own for the pair, and gives the lower of its two results. MP2 and CCSD(T) weren't run on that search's states.", "correlated_methods": "CCSD(T) is unrestricted MP2 in the triple-zeta basis, plus the difference between CCSD(T) and MP2 in the double-zeta one, without its highest empty orbitals. For the pair it's the lowest over the configurations that are lowest in r²SCAN, ωB97M-V or MP2. A run with an amplitude over 0.6 has broken down, and isn't counted, for the pair or for an atom. CCSD(T) also needs the same Hartree–Fock determinant in both bases. So under 100 eV it isn't given where a jump in the difference between their MP2 correlation energies suggests otherwise, as at about 0.2% of points. MP2 and CCSD(T) correlate the outer 32 of the 44 electrons, and are given only at distances where a gap still lies between those and the rest. In MP2 tests of four heavy pairs that freeze shallow shells, that raised the repulsion by up to 4% at 20 to 110 eV, and by up to 16% at a few eV.", "formulas": "ZBL, Kr–C and Molière aren't calculations of this pair. They're the general screened Coulomb formulas that simulators of sputtering and implantation use, with the last two on Firsov's screening length, as in SDTrimSP's manual (Mutzke et al., report IPP 2019-02).", "numerical_checks": "A sample of 89 pairs was searched again, about twice as widely. Atoms with open d shells are the hardest to search, and there is one such atom in 39 of those pairs, and two in 14. Of the sample's 1845 distances, the second search was over 0.05 eV lower at 5 (at worst by 0.08 eV, for Mg–La at 2.2 Å, or 4% of its energy of 2.11 eV), and the first at 4 (at worst by 0.12 eV, for Br–Zr at 2 Å, or 7.1% of its energy of -1.67 eV). At 24 test geometries of 12 pairs, a much finer grid, exact integrals on the same density, and dropping fewer nearly dependent functions each moved r²SCAN's repulsion by at most 0.004 eV, and at most 0.7%.", "lab_check": "This sort of pair hasn't been checked against measurements, which we have only for pairs of noble gases. Pairs of noble gases missed our check against 26 curves of 14 pairs, which were fitted to the scattering of fast beams between 1954 and 1974, and mostly come from one review (Leonas, Sov. Phys. Usp. 15, 266 (1973)). At the middles of those curves, from 0.4 to 78 eV, r²SCAN's closest approach is off by a mean 5.4% (the mark was 5%, the signed mean is +3.7% and the worst 13%), CCSD(T)'s by 5.4% and the ZBL formula's by 9.7%. In its changes between pairs, of a mean 0.61 Å, r²SCAN is off by 21% (the mark was a third), with the right sign in 219 of the 222 over 0.1 Å.", "free_atoms_in_r²SCAN": {"Na": {"spin": 1, "highest_filled_level_eV": -3.11}, "As": {"spin": 3, "highest_filled_level_eV": -6.31}}, "energies_eV": [{"distance_Å": 0.2, "r²SCAN": 6958.7, "LDA": 6945.8, "PBE0": 6956.1, "ωB97M-V": 6959.5, "Hartree–Fock": 6961.9, "MP2": 6959.6, "CCSD(T)": 6958.9, "ZBL": 6941.1, "Kr–C": 7028.5, "Molière": 6793.8}, {"distance_Å": 0.25, "r²SCAN": 4419.9, "LDA": 4408.4, "PBE0": 4418.4, "ωB97M-V": 4421.0, "Hartree–Fock": 4427.4, "MP2": 4422.6, "CCSD(T)": 4422.4, "ZBL": 4331.1, "Kr–C": 4439.4, "Molière": 4360.5}, {"distance_Å": 0.3, "r²SCAN": 2897.2, "LDA": 2887.8, "PBE0": 2896.1, "ωB97M-V": 2898.1, "Hartree–Fock": 2903.7, "MP2": 2898.8, "CCSD(T)": 2898.7, "ZBL": 2856.9, "Kr–C": 2965.9, "Molière": 2985.7}, {"distance_Å": 0.35, "r²SCAN": 1965.2, "LDA": 1957.1, "PBE0": 1964.5, "ωB97M-V": 1966.0, "Hartree–Fock": 1971.9, "MP2": 1966.3, "CCSD(T)": 1966.5, "ZBL": 1963.4, "Kr–C": 2061.3, "Molière": 2140.3}, {"distance_Å": 0.4, "r²SCAN": 1374.6, "LDA": 1367.4, "PBE0": 1373.8, "ωB97M-V": 1375.0, "Hartree–Fock": 1379.8, "MP2": 1375.4, "CCSD(T)": 1375.4, "ZBL": 1393.3, "Kr–C": 1475.8, "Molière": 1586.1}, {"distance_Å": 0.45, "r²SCAN": 990.1, "LDA": 983.8, "PBE0": 989.2, "ωB97M-V": 990.4, "Hartree–Fock": 994.1, "MP2": 990.7, "CCSD(T)": 990.5, "ZBL": 1014.6, "Kr–C": 1081.8, "Molière": 1204.6}, {"distance_Å": 0.5, "r²SCAN": 734.3, "LDA": 728.6, "PBE0": 733.5, "ωB97M-V": 734.6, "Hartree–Fock": 737.8, "MP2": 734.8, "CCSD(T)": 734.5, "ZBL": 754.8, "Kr–C": 808.5, "Molière": 931.9}, {"distance_Å": 0.6, "r²SCAN": 432.7, "LDA": 427.9, "PBE0": 432.4, "ωB97M-V": 433.3, "Hartree–Fock": 436.6, "MP2": 433.8, "CCSD(T)": 433.8, "ZBL": 439.5, "Kr–C": 473.3, "Molière": 580.1}, {"distance_Å": 0.7, "r²SCAN": 258.6, "LDA": 254.7, "PBE0": 258.5, "ωB97M-V": 258.9, "Hartree–Fock": 263.0, "MP2": 259.0, "CCSD(T)": 259.2, "ZBL": 269.5, "Kr–C": 291.1, "Molière": 374.2}, {"distance_Å": 0.8, "r²SCAN": 153.5, "LDA": 150.7, "PBE0": 153.5, "ωB97M-V": 153.8, "Hartree–Fock": 156.5, "MP2": 153.7, "CCSD(T)": 153.7, "ZBL": 171.7, "Kr–C": 185.9, "Molière": 247.2}, {"distance_Å": 0.9, "r²SCAN": 93.07, "LDA": 90.88, "PBE0": 93.17, "ωB97M-V": 93.24, "Hartree–Fock": 95.42, "MP2": 93.25, "CCSD(T)": 93.14, "ZBL": 112.7, "Kr–C": 122.4, "Molière": 166.2}, {"distance_Å": 1.0, "r²SCAN": 58.4, "LDA": 56.61, "PBE0": 58.54, "ωB97M-V": 58.5, "Hartree–Fock": 60.5, "MP2": 58.6, "CCSD(T)": 58.47, "ZBL": 75.74, "Kr–C": 82.45, "Molière": 113.2}, {"distance_Å": 1.1, "r²SCAN": 38.03, "LDA": 36.5, "PBE0": 38.19, "ωB97M-V": 38.07, "Hartree–Fock": 40.04, "MP2": 38.27, "CCSD(T)": 38.12, "ZBL": 51.92, "Kr–C": 56.58, "Molière": 77.88}, {"distance_Å": 1.2, "r²SCAN": 25.65, "LDA": 24.29, "PBE0": 25.8, "ωB97M-V": 25.62, "Hartree–Fock": 27.61, "MP2": 25.91, "CCSD(T)": 25.75, "ZBL": 36.21, "Kr–C": 39.39, "Molière": 54.04}, {"distance_Å": 1.3, "r²SCAN": 17.82, "LDA": 16.58, "PBE0": 17.95, "ωB97M-V": 17.73, "Hartree–Fock": 19.75, "MP2": 18.08, "CCSD(T)": 17.92, "ZBL": 25.65, "Kr–C": 27.75, "Molière": 37.77}, {"distance_Å": 1.4, "r²SCAN": 12.66, "LDA": 11.53, "PBE0": 12.78, "ωB97M-V": 12.52, "Hartree–Fock": 14.55, "MP2": 12.93, "CCSD(T)": 12.75, "ZBL": 18.42, "Kr–C": 19.73, "Molière": 26.55}, {"distance_Å": 1.5, "r²SCAN": 9.153, "LDA": 8.098, "PBE0": 9.242, "ωB97M-V": 8.962, "Hartree–Fock": 10.99, "MP2": 9.404, "CCSD(T)": 9.211, "ZBL": 13.4, "Kr–C": 14.14, "Molière": 18.76}, {"distance_Å": 1.6, "r²SCAN": 6.668, "LDA": 5.724, "PBE0": 6.773, "ωB97M-V": 6.477, "Hartree–Fock": 8.276, "MP2": 6.936, "CCSD(T)": 6.719, "ZBL": 9.862, "Kr–C": 10.19, "Molière": 13.31}, {"distance_Å": 1.8, "r²SCAN": 2.959, "LDA": 2.321, "PBE0": 3.061, "ωB97M-V": 2.974, "Hartree–Fock": 4.38, "MP2": 3.296, "CCSD(T)": 3.2, "ZBL": 5.518, "Kr–C": 5.378, "Molière": 6.783}, {"distance_Å": 2.0, "r²SCAN": 0.931, "LDA": 0.318, "PBE0": 0.996, "ωB97M-V": 0.894, "Hartree–Fock": 2.209, "MP2": 1.203, "CCSD(T)": 1.113, "ZBL": 3.206, "Kr–C": 2.881, "Molière": 3.499}, {"distance_Å": 2.2, "r²SCAN": -0.375, "LDA": -0.898, "PBE0": -0.335, "ωB97M-V": -0.431, "Hartree–Fock": 0.849, "MP2": -0.111, "CCSD(T)": -0.219, "ZBL": 1.923, "Kr–C": 1.561, "Molière": 1.823}, {"distance_Å": 2.4, "r²SCAN": -1.034, "LDA": -1.464, "PBE0": -0.979, "ωB97M-V": -1.062, "Hartree–Fock": 0.115, "MP2": -0.739, "CCSD(T)": -0.86, "ZBL": 1.184, "Kr–C": 0.854, "Molière": 0.958}], "closest_approach": {"about": "The turning point of a head-on collision with that energy in the centre-of-mass frame, by interpolating each method's energies.", "values": [{"energy_eV": 1, "distance_Å": {"r²SCAN": 1.992, "LDA": 1.92, "PBE0": 1.999, "ωB97M-V": 1.987, "Hartree–Fock": 2.173, "MP2": 2.025, "CCSD(T)": 2.014, "ZBL": 2.472, "Kr–C": 2.347, "Molière": 2.387}, "formulas'_errors_in_%_of_r²SCAN's_distance": {"ZBL": 24.1, "Kr–C": 17.9, "Molière": 19.8}, "of_the_methods_but_Hartree–Fock": {"spread_in_%_of_r²SCAN's_distance": 5.3, "against_ZBL": "all stop the atoms closer together"}}, {"energy_eV": 3, "distance_Å": {"r²SCAN": 1.797, "LDA": 1.751, "PBE0": 1.805, "ωB97M-V": 1.798, "Hartree–Fock": 1.916, "MP2": 1.823, "CCSD(T)": 1.815, "ZBL": 2.025, "Kr–C": 1.987, "Molière": 2.047}, "formulas'_errors_in_%_of_r²SCAN's_distance": {"ZBL": 12.7, "Kr–C": 10.6, "Molière": 13.9}, "of_the_methods_but_Hartree–Fock": {"spread_in_%_of_r²SCAN's_distance": 4.0, "against_ZBL": "all stop the atoms closer together"}}, {"energy_eV": 10, "distance_Å": {"r²SCAN": 1.472, "LDA": 1.44, "PBE0": 1.475, "ωB97M-V": 1.467, "Hartree–Fock": 1.534, "MP2": 1.48, "CCSD(T)": 1.474, "ZBL": 1.595, "Kr–C": 1.606, "Molière": 1.684}, "formulas'_errors_in_%_of_r²SCAN's_distance": {"ZBL": 8.4, "Kr–C": 9.1, "Molière": 14.4}, "of_the_methods_but_Hartree–Fock": {"spread_in_%_of_r²SCAN's_distance": 2.7, "against_ZBL": "all stop the atoms closer together"}}, {"energy_eV": 30, "distance_Å": {"r²SCAN": 1.159, "LDA": 1.147, "PBE0": 1.161, "ωB97M-V": 1.159, "Hartree–Fock": 1.177, "MP2": 1.161, "CCSD(T)": 1.16, "ZBL": 1.254, "Kr–C": 1.277, "Molière": 1.365}, "formulas'_errors_in_%_of_r²SCAN's_distance": {"ZBL": 8.2, "Kr–C": 10.2, "Molière": 17.8}, "of_the_methods_but_Hartree–Fock": {"spread_in_%_of_r²SCAN's_distance": 1.2, "against_ZBL": "all stop the atoms closer together"}}, {"energy_eV": 100, "distance_Å": {"r²SCAN": 0.885, "LDA": 0.881, "PBE0": 0.885, "ωB97M-V": 0.886, "Hartree–Fock": 0.89, "MP2": 0.886, "CCSD(T)": 0.885, "ZBL": 0.929, "Kr–C": 0.95, "Molière": 1.033}, "formulas'_errors_in_%_of_r²SCAN's_distance": {"ZBL": 5.0, "Kr–C": 7.4, "Molière": 16.7}, "of_the_methods_but_Hartree–Fock": {"spread_in_%_of_r²SCAN's_distance": 0.6, "against_ZBL": "all stop the atoms closer together"}}, {"energy_eV": 300, "distance_Å": {"r²SCAN": 0.671, "LDA": 0.668, "PBE0": 0.671, "ωB97M-V": 0.671, "Hartree–Fock": 0.674, "MP2": 0.671, "CCSD(T)": 0.672, "ZBL": 0.677, "Kr–C": 0.694, "Molière": 0.753}, "formulas'_errors_in_%_of_r²SCAN's_distance": {"ZBL": 0.9, "Kr–C": 3.3, "Molière": 12.2}, "of_the_methods_but_Hartree–Fock": {"spread_in_%_of_r²SCAN's_distance": 0.5, "against_ZBL": "all stop the atoms closer together"}}, {"energy_eV": 1000, "distance_Å": {"r²SCAN": 0.4484, "LDA": 0.4474, "PBE0": 0.4483, "ωB97M-V": 0.4485, "Hartree–Fock": 0.4491, "MP2": 0.4485, "CCSD(T)": 0.4485, "ZBL": 0.4524, "Kr–C": 0.4632, "Molière": 0.486}, "formulas'_errors_in_%_of_r²SCAN's_distance": {"ZBL": 0.9, "Kr–C": 3.3, "Molière": 8.4}, "of_the_methods_but_Hartree–Fock": {"spread_in_%_of_r²SCAN's_distance": 0.2, "against_ZBL": "all stop the atoms closer together"}}, {"energy_eV": 3000, "distance_Å": {"r²SCAN": 0.2957, "LDA": 0.2953, "PBE0": 0.2956, "ωB97M-V": 0.2957, "Hartree–Fock": 0.296, "MP2": 0.2958, "CCSD(T)": 0.2958, "ZBL": 0.2938, "Kr–C": 0.2985, "Molière": 0.2993}, "formulas'_errors_in_%_of_r²SCAN's_distance": {"ZBL": -0.6, "Kr–C": 1.0, "Molière": 1.2}, "of_the_methods_but_Hartree–Fock": {"spread_in_%_of_r²SCAN's_distance": 0.2, "against_ZBL": "all stop the atoms farther apart"}}]}, "momentum_transfer_cross_section": {"about": "The classical scattering integral of 1 − cos θ over the impact area, at that energy in the centre-of-mass frame, by our own quadrature. A calculated curve counts only where it's positive, so the pair's attraction is left out. The nuclear stopping is the energy that the moving atom loses to one at rest, integrated over the impact area, and so is that area times half its loss in a head-on collision. It's for the elements' mean masses, and leaves out electronic stopping.", "values": [{"energy_eV": 100, "area_Å²": {"r²SCAN": 2.9, "LDA": 2.87, "PBE0": 2.91, "ωB97M-V": 2.91, "Hartree–Fock": 2.94, "MP2": 2.91, "CCSD(T)": 2.9, "ZBL": 3.28, "Kr–C": 3.43, "Molière": 4.02}, "formulas'_errors_in_%_of_r²SCAN's_area": {"ZBL": 13.0, "Kr–C": 18.3, "Molière": 38.3}, "nuclear_stopping": {"Na on As": {"energy_in_the_laboratory_eV": 131, "eV_Å²": {"r²SCAN": 136.0, "ZBL": 154.0}}, "As on Na": {"energy_in_the_laboratory_eV": 426, "eV_Å²": {"r²SCAN": 444.0, "ZBL": 502.0}}}}, {"energy_eV": 300, "area_Å²": {"r²SCAN": 1.72, "LDA": 1.71, "PBE0": 1.72, "ωB97M-V": 1.72, "Hartree–Fock": 1.73, "MP2": 1.72, "CCSD(T)": 1.72, "ZBL": 1.81, "Kr–C": 1.9, "Molière": 2.25}, "formulas'_errors_in_%_of_r²SCAN's_area": {"ZBL": 5.1, "Kr–C": 10.2, "Molière": 30.8}, "nuclear_stopping": {"Na on As": {"energy_in_the_laboratory_eV": 392, "eV_Å²": {"r²SCAN": 242.0, "ZBL": 255.0}}, "As on Na": {"energy_in_the_laboratory_eV": 1278, "eV_Å²": {"r²SCAN": 790.0, "ZBL": 830.0}}}}, {"energy_eV": 1000, "area_Å²": {"r²SCAN": 0.837, "LDA": 0.833, "PBE0": 0.837, "ωB97M-V": 0.838, "Hartree–Fock": 0.84, "MP2": 0.838, "CCSD(T)": 0.838, "ZBL": 0.848, "Kr–C": 0.891, "Molière": 1.02}, "formulas'_errors_in_%_of_r²SCAN's_area": {"ZBL": 1.3, "Kr–C": 6.4, "Molière": 21.6}, "nuclear_stopping": {"Na on As": {"energy_in_the_laboratory_eV": 1307, "eV_Å²": {"r²SCAN": 393.0, "ZBL": 398.0}}, "As on Na": {"energy_in_the_laboratory_eV": 4259, "eV_Å²": {"r²SCAN": 1280.0, "ZBL": 1300.0}}}}, {"energy_eV": 3000, "area_Å²": {"r²SCAN": 0.381, "LDA": 0.379, "PBE0": 0.38, "ωB97M-V": 0.381, "Hartree–Fock": 0.381, "MP2": 0.381, "CCSD(T)": 0.381, "ZBL": 0.38, "Kr–C": 0.396, "Molière": 0.418}, "formulas'_errors_in_%_of_r²SCAN's_area": {"ZBL": 0.0, "Kr–C": 4.2, "Molière": 9.9}, "nuclear_stopping": {"Na on As": {"energy_in_the_laboratory_eV": 3921, "eV_Å²": {"r²SCAN": 536.0, "ZBL": 536.0}}, "As on Na": {"energy_in_the_laboratory_eV": 12777, "eV_Å²": {"r²SCAN": 1750.0, "ZBL": 1750.0}}}}]}, "electronic_states": {"about": "In r²SCAN. The screening is the energy as a share of the bare nuclei's repulsion. The spin is the excess of electrons with one spin over those with the other, or 2S. Where S² is well over S(S + 1), the determinant mixes several spin states, and its spin needn't be the true ground state's. Other methods' spins are given where their lowest configuration's differs. A dipole is positive if the second atom's end is. The next configuration's energy is over the lowest's, and is given only where one that was run lies within 1 eV. It has to differ in its numbers of σ, π, δ or φ electrons, or of doubly filled orbitals.", "values": [{"distance_Å": 0.2, "screening": 0.266, "electrons": "19 σ, 20 π, 5 δ", "spin": 2, "S²": 2.0, "highest_filled_level_eV": -4.12, "dipole_D": -0.16, "starts_tried": 13}, {"distance_Å": 0.25, "screening": 0.211, "electrons": "20 σ, 20 π, 4 δ", "spin": 0, "S²": 0.0, "highest_filled_level_eV": -3.77, "dipole_D": -5.09, "starts_tried": 16}, {"distance_Å": 0.3, "screening": 0.166, "electrons": "20 σ, 20 π, 4 δ", "spin": 0, "S²": 0.0, "highest_filled_level_eV": -4.1, "dipole_D": -3.95, "starts_tried": 12}, {"distance_Å": 0.35, "screening": 0.132, "electrons": "20 σ, 20 π, 4 δ", "spin": 0, "S²": 0.0, "highest_filled_level_eV": -4.92, "dipole_D": -2.0, "starts_tried": 7}, {"distance_Å": 0.4, "screening": 0.105, "electrons": "20 σ, 20 π, 4 δ", "spin": 0, "S²": 0.0, "highest_filled_level_eV": -6.39, "dipole_D": -0.09, "starts_tried": 5}, {"distance_Å": 0.45, "screening": 0.0852, "electrons": "20 σ, 20 π, 4 δ", "spin": 0, "S²": 0.0, "highest_filled_level_eV": -5.98, "dipole_D": 0.78, "starts_tried": 6}, {"distance_Å": 0.5, "screening": 0.0702, "electrons": "20 σ, 20 π, 4 δ", "spin": 0, "S²": 0.0, "highest_filled_level_eV": -5.61, "dipole_D": 0.76, "starts_tried": 6}, {"distance_Å": 0.6, "screening": 0.0497, "electrons": "20 σ, 20 π, 4 δ", "spin": 0, "S²": 0.7, "highest_filled_level_eV": -5.5, "dipole_D": -1.27, "spin_in_other_methods": {"Hartree–Fock": 2}, "next_configuration_eV": 0.17, "starts_tried": 9}, {"distance_Å": 0.7, "screening": 0.0346, "electrons": "20 σ, 20 π, 4 δ", "spin": 0, "S²": 0.0, "highest_filled_level_eV": -5.87, "dipole_D": -4.1, "starts_tried": 8}, {"distance_Å": 0.8, "screening": 0.0235, "electrons": "20 σ, 20 π, 4 δ", "spin": 0, "S²": 0.0, "highest_filled_level_eV": -5.31, "dipole_D": -4.33, "starts_tried": 8}, {"distance_Å": 0.9, "screening": 0.016, "electrons": "20 σ, 20 π, 4 δ", "spin": 0, "S²": 0.0, "highest_filled_level_eV": -5.03, "dipole_D": -4.61, "starts_tried": 7}, {"distance_Å": 1.0, "screening": 0.0112, "electrons": "20 σ, 20 π, 4 δ", "spin": 0, "S²": 0.0, "highest_filled_level_eV": -4.86, "dipole_D": -4.86, "starts_tried": 7}, {"distance_Å": 1.1, "screening": 0.008, "electrons": "20 σ, 20 π, 4 δ", "spin": 0, "S²": 0.0, "highest_filled_level_eV": -4.74, "dipole_D": -5.02, "next_configuration_eV": 1.0, "starts_tried": 7}, {"distance_Å": 1.2, "screening": 0.00589, "electrons": "20 σ, 20 π, 4 δ", "spin": 0, "S²": 0.0, "highest_filled_level_eV": -4.64, "dipole_D": -5.11, "next_configuration_eV": 0.96, "starts_tried": 7}, {"distance_Å": 1.3, "screening": 0.00443, "electrons": "20 σ, 20 π, 4 δ", "spin": 0, "S²": 0.0, "highest_filled_level_eV": -4.55, "dipole_D": -5.15, "next_configuration_eV": 0.85, "starts_tried": 7}, {"distance_Å": 1.4, "screening": 0.00339, "electrons": "20 σ, 20 π, 4 δ", "spin": 0, "S²": 0.0, "highest_filled_level_eV": -4.48, "dipole_D": -5.17, "next_configuration_eV": 0.65, "starts_tried": 7}, {"distance_Å": 1.5, "screening": 0.00263, "electrons": "20 σ, 20 π, 4 δ", "spin": 0, "S²": 0.0, "highest_filled_level_eV": -4.4, "dipole_D": -5.2, "next_configuration_eV": 0.34, "starts_tried": 11}, {"distance_Å": 1.6, "screening": 0.00204, "electrons": "21 σ, 19 π, 4 δ", "spin": 2, "S²": 2.01, "highest_filled_level_eV": -4.28, "dipole_D": -4.47, "spin_in_other_methods": {"LDA": 0, "PBE0": 0, "ωB97M-V": 0, "MP2": 0, "CCSD(T)": 0}, "next_configuration_eV": 0.04, "starts_tried": 13}, {"distance_Å": 1.8, "screening": 0.00102, "electrons": "21 σ, 19 π, 4 δ", "spin": 2, "S²": 2.01, "highest_filled_level_eV": -3.86, "dipole_D": -5.56, "next_configuration_eV": 0.53, "starts_tried": 15}, {"distance_Å": 2.0, "screening": 0.000356, "electrons": "21 σ, 19 π, 4 δ", "spin": 2, "S²": 2.01, "highest_filled_level_eV": -3.6, "dipole_D": -6.23, "next_configuration_eV": 0.05, "starts_tried": 16}, {"distance_Å": 2.2, "screening": -0.000158, "electrons": "22 σ, 18 π, 4 δ", "spin": 2, "S²": 2.01, "highest_filled_level_eV": -3.86, "dipole_D": -5.94, "next_configuration_eV": 0.29, "starts_tried": 15}, {"distance_Å": 2.4, "screening": -0.000475, "electrons": "22 σ, 18 π, 4 δ", "spin": 2, "S²": 2.02, "highest_filled_level_eV": -3.87, "dipole_D": -6.42, "next_configuration_eV": 0.51, "starts_tried": 16}]}, "convergence_with_the_basis": [{"distance_Å": 0.3, "r²SCAN_eV": {"double_zeta": 2929.8, "triple_zeta": 2897.2, "quadruple_zeta": 2894.8}, "triple_over_quadruple_in_%": 0.1}, {"distance_Å": 0.7, "r²SCAN_eV": {"double_zeta": 260.2, "triple_zeta": 258.6, "quadruple_zeta": 258.4}, "triple_over_quadruple_in_%": 0.1}, {"distance_Å": 1.2, "r²SCAN_eV": {"double_zeta": 25.77, "triple_zeta": 25.65, "quadruple_zeta": 25.61}, "triple_over_quadruple_in_%": 0.2}, {"distance_Å": 1.8, "r²SCAN_eV": {"double_zeta": 2.936, "triple_zeta": 2.959, "quadruple_zeta": 2.945}, "triple_over_quadruple_in_%": 0.5}], "against_VASP": {"about": "How close VASP's PAW files can come. These are other runs than those above: r²SCAN without spin and with Fermi smearing of 0.3 eV, for the pair and its atoms, so that both codes treat spin and occupations alike. The values are free energies. VASP had its PBE-made files, a cubic box of 11 Å and the stated cutoff. Its error is against PySCF with all electrons, and includes those of its frozen cores, its overlapping spheres, its cutoff and its box, and that of PySCF's basis. The box's reached 3.5% in tests with Cs, at 3 eV. VASP's error is given as a percentage only where the all-electron repulsion is over 3 eV. A null is a run that didn't converge or finish, as VASP's may not where its spheres overlap far.", "values": [{"distance_Å": 0.8, "all_electrons_eV": 152.5, "VASP_eV": {"Na and As at 400 eV": 40.74, "Na_pv and As_d at 400 eV": 152.8, "Na_sv_GW and As_sv_GW at 900 eV": 217.8}, "error_in_%": {"Na and As at 400 eV": -73.3, "Na_pv and As_d at 400 eV": 0.2, "Na_sv_GW and As_sv_GW at 900 eV": 42.8}}, {"distance_Å": 0.9, "all_electrons_eV": 92.02, "VASP_eV": {"Na and As at 400 eV": 33.02, "Na_pv and As_d at 400 eV": 82.9, "Na_sv_GW and As_sv_GW at 900 eV": 121.6}, "error_in_%": {"Na and As at 400 eV": -64.1, "Na_pv and As_d at 400 eV": -9.9, "Na_sv_GW and As_sv_GW at 900 eV": 32.2}}, {"distance_Å": 1.0, "all_electrons_eV": 57.34, "VASP_eV": {"Na and As at 400 eV": 26.9, "Na_pv and As_d at 400 eV": 45.81, "Na_sv_GW and As_sv_GW at 900 eV": 70.47}, "error_in_%": {"Na and As at 400 eV": -53.1, "Na_pv and As_d at 400 eV": -20.1, "Na_sv_GW and As_sv_GW at 900 eV": 22.9}}, {"distance_Å": 1.1, "all_electrons_eV": 36.97, "VASP_eV": {"Na and As at 400 eV": 21.73, "Na_pv and As_d at 400 eV": 27.28, "Na_sv_GW and As_sv_GW at 900 eV": 42.76}, "error_in_%": {"Na and As at 400 eV": -41.2, "Na_pv and As_d at 400 eV": -26.2, "Na_sv_GW and As_sv_GW at 900 eV": 15.7}}, {"distance_Å": 1.2, "all_electrons_eV": 24.59, "VASP_eV": {"Na and As at 400 eV": 17.24, "Na_pv and As_d at 400 eV": 18.26, "Na_sv_GW and As_sv_GW at 900 eV": 27.3}, "error_in_%": {"Na and As at 400 eV": -29.9, "Na_pv and As_d at 400 eV": -25.7, "Na_sv_GW and As_sv_GW at 900 eV": 11.0}}, {"distance_Å": 1.3, "all_electrons_eV": 16.74, "VASP_eV": {"Na and As at 400 eV": 13.38, "Na_pv and As_d at 400 eV": 13.54, "Na_sv_GW and As_sv_GW at 900 eV": 18.14}, "error_in_%": {"Na and As at 400 eV": -20.1, "Na_pv and As_d at 400 eV": -19.2, "Na_sv_GW and As_sv_GW at 900 eV": 8.3}}, {"distance_Å": 1.4, "all_electrons_eV": 11.56, "VASP_eV": {"Na and As at 400 eV": 10.11, "Na_pv and As_d at 400 eV": 10.45, "Na_sv_GW and As_sv_GW at 900 eV": 12.3}, "error_in_%": {"Na and As at 400 eV": -12.5, "Na_pv and As_d at 400 eV": -9.6, "Na_sv_GW and As_sv_GW at 900 eV": 6.4}}, {"distance_Å": 1.5, "all_electrons_eV": 7.988, "VASP_eV": {"Na and As at 400 eV": 7.415, "Na_pv and As_d at 400 eV": 7.904, "Na_sv_GW and As_sv_GW at 900 eV": 8.397}, "error_in_%": {"Na and As at 400 eV": -7.2, "Na_pv and As_d at 400 eV": -1.0, "Na_sv_GW and As_sv_GW at 900 eV": 5.1}}, {"distance_Å": 1.6, "all_electrons_eV": 5.418, "VASP_eV": {"Na and As at 400 eV": 5.21, "Na_pv and As_d at 400 eV": 5.634, "Na_sv_GW and As_sv_GW at 900 eV": 5.685}, "error_in_%": {"Na and As at 400 eV": -3.8, "Na_pv and As_d at 400 eV": 4.0, "Na_sv_GW and As_sv_GW at 900 eV": 4.9}}, {"distance_Å": 1.8, "all_electrons_eV": 1.998, "VASP_eV": {"Na and As at 400 eV": 1.973, "Na_pv and As_d at 400 eV": 2.102, "Na_sv_GW and As_sv_GW at 900 eV": 2.167}}, {"distance_Å": 2.0, "all_electrons_eV": -0.047, "VASP_eV": {"Na and As at 400 eV": -0.057, "Na_pv and As_d at 400 eV": -0.008, "Na_sv_GW and As_sv_GW at 900 eV": 0.079}}]}, "run_times": ["a free atom's levels in PySCF, in r²SCAN and then Hartree–Fock, to choose its frozen core, 2 runs (1 atoms): 3 s each on 16 vCPUs (AMD EPYC, Intel Xeon).", "all-electron runs of a free atom in PySCF: a search of its configurations in r²SCAN, and then LDA, PBE0, ωB97M-V, Hartree–Fock, MP2 and CCSD(T), 2 runs (1 atoms): 14 to 35 s each on 16 vCPUs (AMD EPYC).", "all-electron runs of the pair at each distance in PySCF: a search of its configurations in r²SCAN, and then LDA, PBE0, ωB97M-V, Hartree–Fock, MP2 and CCSD(T) (2 atoms): 2,498 s on 16 vCPUs (Intel Xeon).", "a search of the pair's configurations, in all-electron Hartree–Fock in PySCF (2 atoms): 262 s on 16 vCPUs (AMD EPYC).", "all-electron r²SCAN single points without spin in PySCF, of the pair and its atoms (2 atoms): 48 s on 16 vCPUs (AMD EPYC)."]}